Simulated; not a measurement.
{"formula": "YAgW2O8", "space_group": "P2/c", "property": "phonon spectrum", "method": {"name": "harmonic phonons by finite displacements in r²SCAN", "program": "The DFT code for the forces and phonopy 4.13 for the interpolation, with our own scripts for the force constants and sums", "known_error": "In our tests of r²SCAN on insulators without moments, the highest optical frequency at Γ, without any longitudinal shift, was typically 1.3% from the measured one (91 crystals) and the entropy at 298 K 1.2% (62), with nine in ten within about 6 and 4%, but one soft polar mode was 30% too low."}, "notes": ["The force constants are from frozen waves at 8 distinct wavevectors, on a superlattice that is at least 10 Å across.", "The LO–TO splitting is from Born charges and ε∞ found by perturbation theory with r²SCAN.", "The optical frequencies at Γ are without the shift of the longitudinal modes.", "The sums over the modes are given whether or not the crystal survives to each temperature, and leave out anharmonicity and thermal expansion.", "An instability between the calculated wavevectors could be missed, as could a weak one to a uniform strain.", "The Debye temperature is that of a Debye spectrum with the same mean frequency, and can lie far from the usual one, which rests on the sound waves.", "The dispersion's lines are in the reciprocal axes of the conventional cell, and run from Γ up to the wave that doubles the primitive cell. A point with * is interpolated, which is least sure for the lowest branches, and can make a real mode imaginary. At ζ = 0 the longitudinal modes have their shift for that direction.", "Wavevectors q are in the reciprocal axes of the conventional cell.", "The values leave out spin–orbit coupling.", "The remaining notes are on the crystal's structure and ground state.", "r²SCAN puts Cu's and Ag's filled d levels too high, so such a compound's gap is typically 0.8 to 1.5 eV too narrow, and can close."], "structure": {"cell": {"a": 5.175, "b": 5.803, "c": 11.096, "beta": 113.39}, "sites": [["Ag", "2e", 0, 0.2076, 0.25], ["Y", "2f", 0.5, 0.7809, 0.25], ["W", "4g", 0.2597, 0.3188, 0.0094], ["O", "4g", 0.1349, 0.3917, 0.5932], ["O", "4g", 0.2492, 0.1105, 0.1241], ["O", "4g", 0.2879, 0.1309, 0.8873], ["O", "4g", 0.3814, 0.432, 0.3862]], "relaxed_in": "r²SCAN", "starting_structure": "a calculated one from the Materials Project"}, "values": {"has_imaginary_modes": false, "highest_frequency_cm-1": 912, "optical_frequencies_at_gamma_cm-1": [25, 44, 69, 72, 85, 86, 88, 94, 95, 103, 104, 106, 119, 128, 135, 141, 152, 153, 169, 192, 193, 201, 221, 223, 224, 225, 244, 250, 252, 261, 263, 266, 276, 277, 284, 286, 317, 343, 344, 357, 366, 369, 378, 416, 417, 421, 445, 455, 480, 507, 511, 530, 532, 567, 609, 671, 677, 677, 679, 703, 716, 766, 775, 777, 869, 877, 882, 898, 900], "highest_longitudinal_frequency_at_gamma_cm-1": 912, "frequencies_at_zone_boundary_cm-1": {"q = (0, 0, 1/2)": [27, 27, 34, 34, 72, 72, 78, 78, 80, 80, 93, 93, 106, 106, 113, 113, 126, 126, 153, 153, 162, 162, 193, 193, 208, 208, 232, 232, 240, 240, 251, 251, 262, 262, 272, 272, 276, 276, 316, 316, 346, 346, 362, 362, 376, 376, 418, 418, 439, 439, 466, 466, 510, 510, 532, 532, 600, 600, 675, 675, 678, 678, 710, 710, 771, 771, 870, 870, 886, 886, 899, 899], "q = (1/2, 0, 0)": [28, 66, 67, 68, 72, 72, 73, 83, 84, 88, 90, 93, 107, 119, 122, 129, 136, 150, 156, 162, 174, 176, 179, 190, 197, 202, 211, 218, 223, 250, 252, 256, 257, 258, 277, 283, 300, 308, 316, 320, 324, 341, 350, 354, 362, 371, 411, 414, 421, 436, 456, 473, 520, 528, 529, 530, 597, 659, 663, 687, 699, 716, 717, 728, 768, 774, 807, 853, 878, 880, 886, 889], "q = (0, 1/2, 0)": [35, 40, 48, 58, 60, 72, 72, 73, 91, 96, 104, 108, 108, 116, 118, 125, 130, 139, 144, 146, 151, 167, 188, 190, 202, 208, 218, 221, 223, 241, 242, 247, 256, 265, 288, 289, 296, 297, 310, 329, 333, 341, 348, 350, 391, 392, 401, 430, 432, 451, 462, 484, 499, 505, 532, 535, 571, 626, 674, 677, 695, 697, 721, 743, 773, 774, 778, 863, 871, 892, 901, 907], "q = (1/2, 0, 1/2)": [40, 40, 68, 68, 71, 71, 78, 78, 84, 84, 97, 97, 110, 110, 133, 133, 143, 143, 153, 153, 179, 179, 187, 187, 194, 194, 215, 215, 240, 240, 247, 247, 266, 266, 273, 273, 308, 308, 318, 318, 334, 334, 350, 350, 366, 366, 413, 413, 428, 428, 464, 464, 524, 524, 530, 530, 625, 625, 680, 680, 697, 697, 717, 717, 795, 795, 819, 819, 882, 882, 886, 886], "q = (0, 1/2, 1/2)": [47, 47, 59, 59, 66, 66, 73, 73, 88, 88, 101, 101, 117, 117, 121, 121, 135, 135, 147, 147, 154, 154, 190, 190, 200, 200, 216, 216, 239, 239, 250, 250, 255, 255, 289, 289, 296, 296, 328, 328, 331, 331, 351, 351, 392, 392, 415, 415, 452, 452, 462, 462, 502, 502, 533, 533, 602, 602, 675, 675, 702, 702, 718, 718, 774, 774, 823, 823, 890, 890, 901, 901], "q = (1/2, 1/2, 1/2)": [47, 47, 62, 62, 74, 74, 80, 80, 88, 88, 99, 99, 116, 116, 130, 130, 138, 138, 156, 156, 173, 173, 195, 195, 203, 203, 220, 220, 241, 241, 249, 249, 256, 256, 283, 283, 296, 296, 305, 305, 334, 334, 353, 353, 398, 398, 412, 412, 448, 448, 450, 450, 516, 516, 525, 525, 617, 617, 658, 658, 701, 701, 729, 729, 787, 787, 806, 806, 878, 878, 899, 899], "q = (1/2, 1/2, 0)": [57, 59, 64, 70, 74, 76, 77, 83, 86, 88, 92, 98, 106, 120, 128, 131, 137, 143, 148, 155, 169, 179, 192, 195, 207, 211, 217, 222, 229, 242, 244, 251, 252, 269, 279, 287, 290, 302, 302, 308, 312, 341, 354, 369, 393, 403, 411, 411, 443, 444, 451, 454, 514, 518, 524, 525, 599, 641, 646, 675, 690, 702, 710, 757, 775, 776, 800, 828, 880, 881, 883, 906]}, "dispersion_cm-1": {"(ζ, 0, 0)": {"ζ = 0": [0, 0, 0, 26, 44, 69, 72, 85, 86, 88, 94, 95, 103, 104, 106, 119, 130, 135, 141, 152, 153, 169, 192, 196, 201, 221, 224, 225, 234, 249, 250, 252, 261, 264, 266, 276, 277, 284, 304, 317, 343, 345, 357, 366, 369, 380, 416, 419, 421, 445, 466, 480, 507, 511, 530, 533, 609, 671, 672, 677, 677, 703, 716, 746, 766, 775, 777, 869, 878, 882, 898, 900], "ζ = 1/4*": [19, 44, 48, 68, 72, 75, 76, 82, 82, 85, 94, 96, 100, 107, 107, 122, 133, 140, 155, 156, 166, 170, 181, 190, 201, 201, 225, 229, 233, 242, 245, 254, 258, 264, 270, 282, 287, 297, 311, 329, 336, 341, 351, 359, 371, 371, 416, 417, 428, 434, 460, 477, 514, 516, 530, 533, 595, 657, 665, 688, 699, 707, 711, 740, 768, 776, 787, 865, 880, 882, 890, 895], "ζ = 1/2": [28, 66, 67, 68, 72, 72, 73, 83, 84, 88, 90, 93, 107, 119, 122, 129, 136, 150, 156, 162, 174, 176, 179, 190, 197, 202, 211, 218, 223, 250, 252, 256, 257, 258, 277, 283, 300, 308, 316, 320, 324, 341, 350, 354, 362, 371, 411, 414, 421, 436, 456, 473, 520, 528, 529, 530, 597, 659, 663, 687, 699, 716, 717, 728, 768, 774, 807, 853, 878, 880, 886, 889]}, "(0, ζ, 0)": {"ζ = 0": [0, 0, 0, 25, 49, 69, 72, 85, 86, 94, 95, 95, 103, 104, 106, 119, 128, 135, 141, 153, 163, 169, 192, 193, 201, 223, 224, 225, 229, 244, 252, 253, 261, 263, 266, 276, 277, 284, 286, 317, 344, 345, 357, 366, 378, 394, 416, 417, 421, 455, 474, 497, 507, 511, 530, 533, 567, 610, 671, 677, 679, 703, 716, 750, 766, 775, 777, 877, 882, 891, 898, 912], "ζ = 1/4*": [21, 32, 39, 44, 56, 67, 73, 78, 85, 94, 97, 105, 106, 113, 115, 126, 128, 132, 141, 148, 154, 174, 188, 197, 202, 208, 220, 226, 226, 238, 244, 253, 260, 272, 275, 278, 282, 292, 296, 323, 345, 347, 351, 358, 389, 391, 398, 426, 433, 450, 468, 490, 504, 508, 531, 534, 569, 618, 672, 678, 685, 702, 718, 747, 772, 774, 776, 873, 877, 888, 902, 907], "ζ = 1/2": [35, 40, 48, 58, 60, 72, 72, 73, 91, 96, 104, 108, 108, 116, 118, 125, 130, 139, 144, 146, 151, 167, 188, 190, 202, 208, 218, 221, 223, 241, 242, 247, 256, 265, 288, 289, 296, 297, 310, 329, 333, 341, 348, 350, 391, 392, 401, 430, 432, 451, 462, 484, 499, 505, 532, 535, 571, 626, 674, 677, 695, 697, 721, 743, 773, 774, 778, 863, 871, 892, 901, 907]}, "(0, 0, ζ)": {"ζ = 0": [0, 0, 0, 40, 44, 69, 72, 85, 86, 88, 95, 101, 104, 106, 108, 119, 135, 141, 143, 152, 153, 169, 192, 201, 204, 221, 224, 225, 226, 245, 250, 252, 261, 266, 266, 276, 277, 284, 315, 317, 343, 349, 357, 366, 369, 381, 416, 421, 428, 445, 457, 480, 507, 511, 530, 533, 591, 609, 671, 677, 677, 680, 703, 716, 766, 775, 869, 871, 882, 890, 898, 900], "ζ = 1/4*": [15, 19, 37, 41, 42, 72, 75, 82, 82, 90, 91, 99, 104, 107, 113, 114, 128, 132, 151, 152, 155, 167, 192, 196, 206, 214, 227, 230, 231, 246, 247, 253, 261, 265, 268, 275, 276, 281, 315, 317, 344, 348, 359, 364, 371, 380, 417, 420, 431, 443, 459, 476, 508, 510, 531, 532, 594, 606, 672, 676, 677, 679, 706, 715, 768, 774, 870, 871, 883, 889, 899, 900], "ζ = 1/2": [27, 27, 34, 34, 72, 72, 78, 78, 80, 80, 93, 93, 106, 106, 113, 113, 126, 126, 153, 153, 162, 162, 193, 193, 208, 208, 232, 232, 240, 240, 251, 251, 262, 262, 272, 272, 276, 276, 316, 316, 346, 346, 362, 362, 376, 376, 418, 418, 439, 439, 466, 466, 510, 510, 532, 532, 600, 600, 675, 675, 678, 678, 710, 710, 771, 771, 870, 870, 886, 886, 899, 899]}}, "density_of_states": {"bin_width_cm-1": 50, "percent_of_modes": [3, 13, 10, 8, 9, 9, 7, 5, 5, 3, 6, 1, 2, 4, 4, 3, 1, 5, 1]}, "mean_frequency_cm-1": 358, "mean_frequency_by_element_cm-1": {"Ag": 96, "Y": 169, "W": 191, "O": 456}, "debye_temperature_of_the_mean_frequency_K": 687, "widest_gap_cm-1": 32, "branch_groups": [{"branches": 56, "range_cm-1": [0, 535], "kinetic_energy_percent": {"O": 59, "W": 20, "Ag": 11, "Y": 11}}, {"branches": 8, "range_cm-1": [567, 757], "kinetic_energy_percent": {"O": 94}}, {"branches": 8, "range_cm-1": [766, 912], "kinetic_energy_percent": {"O": 94}}], "zero_point_energy_meV_per_atom": 66.6, "vibrational_free_energy_meV_per_atom": {"50 K": 66, "100 K": 64, "200 K": 52, "298 K": 32, "600 K": -64, "1000 K": -245}, "vibrational_entropy_J_per_K_mol_atoms": {"50 K": 2.5, "100 K": 7.1, "200 K": 15.7, "298 K": 22.5, "600 K": 37.4, "1000 K": 49.4}, "isochoric_heat_capacity_J_per_K_mol_atoms": {"50 K": 4.4, "100 K": 9.2, "200 K": 15.5, "298 K": 18.9, "600 K": 22.9, "1000 K": 24.2}, "isochoric_specific_heat_at_298_K_J_per_g_K": 0.328, "mean_on_site_force_constant_N_per_m": {"Ag": 73, "Y": 192, "W": 769, "O": 250}, "rms_displacement_along_one_axis_at_298_K_Å": {"Ag": 0.113, "Y": 0.095, "W": 0.08, "O": 0.108}, "rms_displacement_along_one_axis_at_0_K_Å": {"Ag": 0.044, "Y": 0.039, "W": 0.03, "O": 0.059}, "rms_displacement_by_axis_at_298_K_Å": {"Ag": {"a": 0.099, "b": 0.128, "c": 0.109}, "Y": {"a": 0.103, "b": 0.096, "c": 0.102}, "W": {"a": 0.072, "b": 0.085, "c": 0.084}, "O": {"a": 0.107, "b": 0.113, "c": 0.109}}}, "ground_state": {"method": "r²SCAN", "program": "dft", "energy_above_hull_meV_per_atom": 24, "magnetic_order": "none"}, "notes_on_the_results": {"notes": ["The zone's boundary is listed only where a wave doubles the cell. The softest mode there has 58% of its kinetic energy on W, 22% on O and 16% on Ag, and moves the atoms mostly along b. O moves furthest.", "The remaining notes are on the crystal's structure and ground state.", "The crystal lies 24 meV per atom above another structure of this formula, one from the Materials Project in space group C2/m."]}, "run_times": {"this_property": ["r²SCAN single point, 166 runs: from 10 s (24 atoms, 96 k-points) to 69 s (48 atoms, 48 k-points) on 16 vCPUs, summing to 98 min.", "r²SCAN DFPT permittivity and Born charges with their ground state (24 atoms, 48 k-points, further k-points of its own for the field's response): 52 s on 16 vCPUs (Intel Xeon).", "phonopy, phonon spectrum and thermal properties from given force constants (24 atoms): 15 s on 4 vCPUs (Intel Xeon).", "phonopy, phonon density of states from given force constants (24 atoms): 6 s on 4 vCPUs (Intel Xeon).", "phonopy, phonon dispersion from given force constants (24 atoms): 2 s on 4 vCPUs (Intel Xeon).", "Together these used 26 vCPU-hours."]}}